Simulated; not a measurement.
{"formula": "SrMgIn3", "space_group": "I-4m2", "property": "vacancy", "of": {"defect": "In vacancy", "site": ["In", "4e", 0, 0, 0.389], "charge": 0}, "method": {"name": "r²SCAN supercell, relaxed in a fixed cell", "program": "dft", "known_error": "In 25 pure metals the vacancy's energy was 0.3 eV from the measured one on average and up to 1.1 eV off; no alloy or metallic compound was checked, and of magnetic compounds only two oxides, whose O vacancies were 0.3 and 0.9 eV too high."}, "notes": ["It is in a supercell of 50 atoms that repeats every 10.5 Å.", "Its cell was run without spin, so no moment was looked for.", "In the compound the chemical potential of In is at most its element's, and wherever it is lower, the vacancy costs less by as much.", "An element's sites are numbered in the order in which the structure lists them."], "caution": "The crystal's structure or ground state is in some doubt; see the notes after the results.", "values": {"formation_energy_with_its_atom_put_in_its_element_eV": 1.04, "the_same_with_no_atom_moved_eV": 1.38, "element_as": "tetragonal In (space group I4/mmm)", "change_of_net_moment_muB": null}, "structure": {"cell": {"a": 4.697, "c": 12.68}, "sites": [["Sr", "2a", 0, 0, 0], ["Mg", "2c", 0, 0.5, 0.25], ["In", "2d", 0, 0.5, 0.75], ["In", "4e", 0, 0, 0.389]], "relaxed_in": "r²SCAN", "starting_structure": "a calculated one from the Materials Project"}, "ground_state": {"method": "r²SCAN", "program": "dft", "energy_above_hull_meV_per_atom": 0, "magnetic_order": "none"}, "notes_on_the_results": {"notes": ["Of the sites that DFT relaxed, the cheapest is In2. The energy with no atom moved is rough, since it adds the gain by relaxing as found on the relaxation's coarser k-points.", "Relaxing moves the nearest atoms: 3 In by 0.11 to 0.29 Å inwards; 2 Mg by 0.37 Å inwards.", "The final run's finer k-points raised the vacancy's energy by 0.09 eV, which is included. A learned potential (PET-OMat) gave DFT its first guesses, and found no other low minimum by pushing the atoms around this vacancy. From the undistorted crystal, DFT reached the same energy. Also relaxed: In1, 0.40 eV higher (its largest move is In's 0.39 Å). That comparison is only on the relaxation's coarser k-points.", "The remaining notes are on the crystal's structure and ground state.", "Learned potentials relaxed some other structures of this formula and put them higher, and DFT didn't calculate them, so one may still be lower."]}, "run_times": {"this_property": ["The learned potential PET-OMat, relaxations of a supercell with a vacancy (49 atoms, 2 defect positions): 40 s on 16 vCPUs (AMD EPYC).", "r²SCAN relaxation in a fixed cell, 5 runs (12 k-points): from 44 s (50 atoms, 4 steps) to 62 s (49 atoms, 4 steps) on 16 vCPUs, summing to 4.3 min.", "r²SCAN single point, 4 runs: from 19 s (5 atoms, 1,200 k-points) to 3.5 min (49 atoms, 120 k-points) on 16 vCPUs (AMD EPYC), summing to 4.8 min.", "r²SCAN single point (5 atoms, 120 k-points): 10 s on 4 vCPUs (AMD EPYC).", "Together these used 2.6 vCPU-hours.", "Its runs, timed or not, include those on the perfect crystal, but not any shared ones behind its element's energy."]}}